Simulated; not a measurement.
{"formula": "Ba3EuRu2O9", "space_group": "P6_3/mmc", "property": "a calculation that gave no result", "of": {"calculation": "the dielectric response"}, "method": {"name": "the dielectric response, for the crystal as relaxed in r²SCAN", "program": "dft"}, "notes": ["Perturbation theory here doesn't take r²SCAN with spin. So this calculation moves atoms for the vibrations and the Born charges, and takes the electronic permittivity from HSE06, or failing that from PBEsol. It also repeats the whole in PBEsol, for comparison. But where the gap on the k-mesh is under 0.3 eV, it first relaxes the crystal again, with a U or in PBEsol, and in PBEsol perturbation theory gives everything.", "The remaining notes are on the crystal's structure and ground state.", "r²SCAN puts Eu's filled 4f levels too high, which narrows the gap of a compound of divalent Eu or closes it, and its volume can be 5% too small. It also binds trivalent Eu too weakly, by about 0.6 eV for each Eu atom beyond its usual error, in our test against measurement.", "Without a U, r²SCAN can turn an insulating oxide or halide with moments into a metal.", "r²SCAN can give a metal moments that are too large, or that the real one lacks, and can choose the wrong order."], "caution": "Some of these results are doubtful; see the notes after them.", "structure": {"cell": {"a": 5.938, "c": 14.748}, "sites": [["Ba", "2b", 0, 0, 0.25], ["Ba", "4f", "1/3", "2/3", 0.1025], ["Eu", "2a", 0, 0, 0], ["Ru", "4f", "1/3", "2/3", 0.6619], ["O", "6h", 0.5125, 0.025, 0.25], ["O", "12k", 0.1774, 0.3548, 0.5918]], "relaxed_in": "r²SCAN", "starting_structure": "a calculated one from the Materials Project"}, "ground_state": {"method": "r²SCAN", "program": "dft", "energy_above_hull_meV_per_atom": 0, "magnetic_order": "ferrimagnetic", "kind_of_order_is_decided_in_this_method": false}, "notes_on_the_results": {"notes": ["Those differ slightly, which adds to the error of any difference between the runs, and can by itself fail a check.", "It was stopped before it finished.", "The remaining notes are on the crystal's structure and ground state.", "Its Eu has a moment of about 6 μB, which marks it as trivalent, or nearly so. The real trivalent ion has no moment in its ground state, since its orbital moment, which is left out here, cancels its spin. r²SCAN also puts its one empty majority-spin 4f level at or just above the Fermi level, which closes any real gap or makes it far too narrow.", "The magnetic order is undecided, since the lowest states are too close to rank with confidence.", "The Ru ions lie on a symmetry axis and, by a rough count from the net moment, may have their d level partly filled, and no run started from a Jahn–Teller distortion that alternates from ion to ion. So r²SCAN could have missed a gap that needs such a distortion, or an order of the orbitals or charges.", "In its magnetic order, a distortion shifts atoms by up to 0.06 Å, which is averaged out in the structure that is given.", "The ground state leaves out spin–orbit coupling, which is strong on Ru, and can change or remove the moments, and with them the order and any gap."]}, "run_times": {"this_calculation": ["PBEsol+U single point, 2 runs (30 atoms, 36 k-points, spin-polarised): 3.2 to 12 min each on 4 vCPUs (Intel Xeon).", "PBEsol+U single point, 3 runs (30 atoms, 36 k-points, spin-polarised): 8.5 to 12 min each on 16 vCPUs (Intel Xeon), summing to 30 min.", "PBEsol+U search for the lowest filling of the orbitals (30 atoms, 9 k-points, spin-polarised, light settings): 8.8 min on 4 vCPUs (Intel Xeon).", "PBEsol+U single point, 2 runs (30 atoms, 36 k-points, spin-polarised): 58 to 94 s each on 4 vCPUs (Intel Xeon).", "PBEsol+U single point, 2 runs (30 atoms, spin-polarised): 29 s (144 k-points) and 63 s (192 k-points) on 16 vCPUs.", "PBEsol+U relaxation (30 atoms, 50 k-points, spin-polarised, 11 steps): 72 s on 16 vCPUs (Intel Xeon).", "PBEsol+U single point with band energies, 2 runs (30 atoms, 144 k-points, spin-polarised): 1.8 min (bands at 52 k-points) and 3.2 min (bands at 41 k-points) on 16 vCPUs (Intel Xeon).", "PBEsol+U DFPT Γ-point phonons, permittivity and Born charges with their ground state, unfinished (30 atoms, 81 k-points, spin-polarised): 13 h on 16 vCPUs (Intel Xeon).", "Together these used 212 vCPU-hours."]}}